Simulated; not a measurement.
{"formula": "CrV3O9", "space_group": "C2/c", "property": "surface energy and band edges", "of": {"face": "(1 0 0)", "termination": "half a plane of Cr, with O at 0.18 Å beneath it as cut"}, "method": {"name": "r²SCAN+U (U = 1 eV on Cr and 1 eV on V) on a slab, with HSE06 for the band edges that are marked so", "program": "dft", "known_error": "Magnets with a gap are untested, and on ten faces of other crystals ionisation energies were on average 0.8 eV too low in r²SCAN and 0.4 eV off in HSE06, and up to 1.7 and 1.1 too low. No slab in those tests had a U."}, "notes": ["The slab was started in the crystal's magnetic order, and no other was tried at the face.", "The band edges are the crystal's own, and leave out the face's states in the gap.", "The moments are sizes, for each element's outermost atoms, however deep those lie. Each is within a sphere whose radius is about 0.4 of its atom's shortest bond, so a change in that bond at the face changes the value by that alone.", "The cut leaves half of one plane on each side, and a face that ends in a whole plane can have very different values.", "The cut breaks 8.7 Cr–O (1.95 to 1.97 Å) bonds per nm², for the two new faces together.", "With a U, the d or f electrons at a face may have several states, and no other was sought.", "The slab is bare and stoichiometric. A learned potential (PET-OMat) chose its cut and starting positions, from which r²SCAN+U relaxed it, with its middle held. A reconstruction may have been missed.", "The remaining notes are on the crystal's structure and ground state.", "In our tests on oxides, the gap in r²SCAN with a U missed measured ones by 0.5 eV on average, and was about as often too wide as too narrow.", "r²SCAN+U can choose the wrong magnetic order, or give one to a crystal that really has none."], "caution": "Some of these results are doubtful; see the notes after them.", "structure": {"cell": {"a": 13.934, "b": 6.939, "c": 9.947, "beta": 125.88}, "sites": [["Cr", "4c", 0.25, 0.25, 0], ["V", "4e", 0, 0.4809, 0.25], ["V", "8f", 0.1233, 0.1024, 0.1819], ["O", "4a", 0, 0, 0], ["O", "8f", 0.0745, 0.3309, 0.1967], ["O", "8f", 0.1003, 0.3832, 0.9093], ["O", "8f", 0.1645, 0.0346, 0.8443], ["O", "8f", 0.2339, 0.1266, 0.1638]], "relaxed_in": "r²SCAN+U (U = 1 eV on Cr and 1 eV on V)", "starting_structure": "a calculated one from the Alexandria database", "slab": {"atoms": 78, "thickness_A": 16.9, "surface_cell": {"a": 6.94, "b": 9.95, "gamma": 90.0}}}, "values": {"surface_energy_J_per_m2": 0.89, "ionisation_energy_eV": 7.0, "electron_affinity_eV": 5.07, "ionisation_energy_hse06_eV": 7.88, "electron_affinity_hse06_eV": 4.74, "gap_at_face_eV": 1.34, "filled_surface_states_above_valence_top_eV": 0.37, "empty_surface_states_below_conduction_bottom_eV": 0.23, "tensile_surface_stress_averaged_over_directions_N_per_m": 0.4, "outer_atoms_move_out_from_slab_middle_A": {"Cr": -0.73}, "moment_within_spheres_of_topmost_atoms_μB": {"Cr": 2.1}, "their_moment_within_spheres_in_the_crystal_μB": {"Cr": 2.34}}, "ground_state": {"method": "r²SCAN+U", "program": "dft", "energy_above_hull_meV_per_atom": 16, "magnetic_order": "antiferromagnetic"}, "notes_on_the_results": {"notes": ["Relaxing moves Cr atoms by up to 1.1 Å, so the values are of a face that has rearranged, and may no longer end as it was cut.", "Another cut of this face, which the learned potential puts about as low or lower, wasn't calculated to the end or failed a check."]}, "run_times": {"this_property": ["The learned potential PET-OMat, first guess at the structure, which DFT may not use (26 atoms): 10 s on 4 vCPUs (AMD EPYC).", "The learned potential PET-OMat, screening and relaxations of candidate slabs, 4 runs: from 92 s (at most 96 atoms, 1 face) to 14 min (at most 96 atoms, 12 faces) on 16 vCPUs, summing to 26 min.", "r²SCAN+U single point, 25 runs (spin-polarised): from 19 s (26 atoms, 30 k-points) to 58 min (78 atoms, 48 k-points, cell with vacuum) on 16 vCPUs, summing to 3.9 h.", "r²SCAN+U relaxation in a fixed cell, 10 runs (spin-polarised, cell with vacuum): from 3.4 min (52 atoms, 6 k-points, 13 steps) to 15 min (78 atoms, 25 k-points, 5 steps) on 16 vCPUs (Intel Xeon), summing to 74 min.", "r²SCAN+U single point with band energies, 5 runs (spin-polarised): from 20 s (26 atoms, 3×3×3 k-mesh, bands at 1 k-point) to 19 min (78 atoms, 49 k-points, bands at 20 k-points, cell with vacuum) on 16 vCPUs (Intel Xeon), summing to 57 min.", "HSE06 single point with band energies (26 atoms, 3×3×3 k-mesh, bands at 5 k-points, spin-polarised): 2.5 min on 16 vCPUs (Intel Xeon).", "HSE06 single point, 4 runs (spin-polarised, cell with vacuum): from 3.2 min (52 atoms, 4 k-points) to 13 min (52 atoms, 9 k-points) on 16 vCPUs (Intel Xeon), summing to 30 min.", "Together these used 112 vCPU-hours.", "These runs were for 5 cuts of its faces together."]}}